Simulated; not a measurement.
{"formula": "V2Rh3Ir3", "space_group": "Pm", "property": "plasma frequency and Fermi velocity", "method": {"name": "r²SCAN", "program": "The DFT code and BoltzTraP2 26.3.1", "known_error": "In our tests on 28 metals, its plasma frequencies missed the measured ones by 13% in the median and were mostly too high, most of all in the magnets Fe and FeSn, at 1.7 and 2.6 times the measured."}, "notes": ["BoltzTraP2 interpolated the bands from 1414 irreducible k-points. The sums over the Fermi surface are at 300 K, without spin–orbit coupling. The plasma frequency is Drude's, unscreened. All electrons are taken to have one mean free path λ, which isn't calculated. Correlations that make electrons heavier are left out."], "structure": {"cell": {"a": 5.387, "b": 4.306, "c": 5.399, "beta": 119.75}, "sites": [["V", "1a", 0, 0, 0], ["V", "1b", 0.3343, 0.5, 0.6728], ["Rh", "1a", 0.002, 0, 0.5027], ["Rh", "1a", 0.5003, 0, 0.5042], ["Rh", "1b", 0.8353, 0.5, 0.1704], ["Ir", "1a", 0.5007, 0, 1.0011], ["Ir", "1b", 0.3331, 0.5, 0.1698], ["Ir", "1b", 0.8347, 0.5, 0.6709]], "relaxed_in": "r²SCAN", "starting_structure": "a calculated one from the Open Quantum Materials Database"}, "values": {"plasma_frequency_eV": 4.84, "rms_fermi_velocity_1e5_m_per_s": 5.31, "resistivity_times_mean_free_path_1e-16_ohm_m2": 11.6, "lowest_plasma_frequency_eV": 4.66, "highest_plasma_frequency_eV": 5.12, "resistivity_times_mean_free_path_along_best_axis_1e-16_ohm_m2": 9.85, "resistivity_times_mean_free_path_along_worst_axis_1e-16_ohm_m2": 12.9}, "ground_state": {"method": "r²SCAN", "program": "dft", "energy_above_hull_meV_per_atom": 0, "magnetic_order": "none"}, "notes_on_the_results": {"notes": ["The plasma frequency is 5.12 eV along b, 4.72 at 14° from the normal to the bc plane and 4.66 at 14° from c, with a root mean square of 4.84. On their own k-mesh, these sums have 0.43 states per eV and atom at the Fermi level.", "The resistivity times λ is 9.85 × 10⁻¹⁶ Ω m² along b, 12.6 at 2° from the normal to the bc plane and 12.9 at 2° from c, with a harmonic mean of 11.6."]}, "run_times": {"this_property": ["r²SCAN single point with band energies, 6 runs (8 atoms, 432 k-points): from 17 s (bands at 205 k-points) to 30 s (bands at 707 k-points) on 16 vCPUs (AMD EPYC), summing to 2.3 min.", "BoltzTraP2, band interpolation and Boltzmann transport, 3 runs (8 atoms, 9 bands): from 6 s (205 irreducible k-points) to 12 s (1,414 irreducible k-points) on 4 vCPUs (AMD EPYC), summing to 25 s.", "Together these used 38 vCPU-minutes."]}}